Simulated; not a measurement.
{"series": "A molecule breaks one of a surface atom's bonds (the etchant: H₂O; the proton's relay: none; the surface: Si(110), with one H on each top Si atom; the site: 1; the atom's end groups: F; the atom's bonds to the solid: 3; the kind of bond: one to the solid)", "what_changes": "the bond", "about": "These values are gathered from the members' own records, and the series may have further members that aren't given here. A pair of members is compared in the methods that have both. The methods disagree on it if two put it in opposite orders, each by more than any stated margin, and it's otherwise too close to tell if one is within that margin. Signs are counted likewise. A percentage is null where the mean size is within the margin. Agreement between methods doesn't show that they're right.", "quantities": [{"quantity": "the barrier from the lowest earlier minimum on the surface to the saddle, in eV", "methods_and_checks": ["Plane-wave PAW DFT on slabs in VASP 6.6.1, with no zero-point terms. A learned potential proposed the structures, r²SCAN+rVV10 converged them, and any other method is a single point on those. Where 17 saddles from the same search were set against experiments, mostly for small molecules on silicon and metals, r²SCAN+rVV10's energy from the gas was off by 0.38 eV on average (70% of their mean size), and too low in 16. Against seven measured activation energies of eliminations from silanes, halodisilanes and germanes in the gas, r²SCAN+rVV10 with zero-point terms was off by 0.18 eV on average (8%), and missed our mark on the changes between like reactions (0.28 eV off, or about 100% of their mean size). On those molecules ωB97M-V (7%) and CCSD(T) (5%) met our marks. The highest step of one atom's removal didn't predict the measured activation energies of eight whole etches of Si and SiO₂, and missed our mark. Three of those, all by halogens or their atoms, had a stage for which no path to a stable product was found, and the other five were off by 0.8 eV on average (about 80%). These checks, and any counts of repeated searches, are from calculations in our DFT code, another code. The quickest 26 of 28 steps that were searched afresh in both codes had the same sort of outcome, though in one a search found only a part of the path. Their r²SCAN+rVV10 barriers and other energies differed by a mean 0.018 eV (under 2%), and by at most 0.05 eV but for two reaction energies (0.13 and 0.28 eV), whose searches probably found different products. The other 2 weren't compared. RPBE has no dispersion term, so can put a state that dispersion binds, as it does a large adsorbed molecule, far too high. The methods' agreement is therefore also counted without it. A value “on a cluster” is a hybrid's on the slab, corrected to the named method on a cluster that is cut from it, and so isn't independent of that hybrid's."], "members": [{"member": "to *Si (a back bond)", "note": "Its own record lists a doubt.", "r²SCAN+rVV10": 1.27, "CCSD(T) on a cluster": 1.42, "HSE06-D3(BJ)": 1.27, "rev-vdW-DF2": 1.24, "RPBE": 1.47, "ωB97M-V on a cluster": 1.29}, {"member": "to *SiH (a chain bond)", "r²SCAN+rVV10": 1.82, "CCSD(T) on a cluster": 2.13, "HSE06-D3(BJ)": 1.96, "rev-vdW-DF2": 1.8, "RPBE": 2.21, "ωB97M-V on a cluster": 2.01}], "agreement": {"margin": 0.03, "all methods but CCSD(T) on a cluster and RPBE and ωB97M-V on a cluster": {"on_each_member's_sign": {"agree": 2, "disagree": 0}, "on_each_pair's_order": {"agree": 1, "disagree": 0}}, "all methods": {"on_each_member's_sign": {"agree": 2, "disagree": 0}, "on_each_pair's_order": {"agree": 1, "disagree": 0}}, "HSE06-D3(BJ) against r²SCAN+rVV10": {"on_each_member's_sign": {"agree": 2, "disagree": 0}, "on_each_pair's_order": {"agree": 1, "disagree": 0}, "mean_difference": 0.07, "mean_absolute_difference_as_percent_of_the_mean_size": 4.5, "mean_absolute_difference_in_changes_between_members_as_percent_of_their_mean_size": 25.5}, "rev-vdW-DF2 against r²SCAN+rVV10": {"on_each_member's_sign": {"agree": 2, "disagree": 0}, "on_each_pair's_order": {"agree": 1, "disagree": 0}, "mean_difference": -0.025, "mean_absolute_difference_as_percent_of_the_mean_size": 1.6, "mean_absolute_difference_in_changes_between_members_as_percent_of_their_mean_size": 1.8}, "CCSD(T) on a cluster against r²SCAN+rVV10": {"on_each_member's_sign": {"agree": 2, "disagree": 0}, "on_each_pair's_order": {"agree": 1, "disagree": 0}, "mean_difference": 0.23, "mean_absolute_difference_as_percent_of_the_mean_size": 14.9, "mean_absolute_difference_in_changes_between_members_as_percent_of_their_mean_size": 29.1}, "RPBE against r²SCAN+rVV10": {"on_each_member's_sign": {"agree": 2, "disagree": 0}, "on_each_pair's_order": {"agree": 1, "disagree": 0}, "mean_difference": 0.295, "mean_absolute_difference_as_percent_of_the_mean_size": 19.1, "mean_absolute_difference_in_changes_between_members_as_percent_of_their_mean_size": 34.5}, "ωB97M-V on a cluster against r²SCAN+rVV10": {"on_each_member's_sign": {"agree": 2, "disagree": 0}, "on_each_pair's_order": {"agree": 1, "disagree": 0}, "mean_difference": 0.105, "mean_absolute_difference_as_percent_of_the_mean_size": 6.8, "mean_absolute_difference_in_changes_between_members_as_percent_of_their_mean_size": 30.9}}}, {"quantity": "the largest rise on the whole way from the reactants to the products, any desorption included, in eV", "methods_and_checks": ["Plane-wave PAW DFT on slabs in VASP 6.6.1, with no zero-point terms. A learned potential proposed the structures, r²SCAN+rVV10 converged them, and any other method is a single point on those. Where 17 saddles from the same search were set against experiments, mostly for small molecules on silicon and metals, r²SCAN+rVV10's energy from the gas was off by 0.38 eV on average (70% of their mean size), and too low in 16. Against seven measured activation energies of eliminations from silanes, halodisilanes and germanes in the gas, r²SCAN+rVV10 with zero-point terms was off by 0.18 eV on average (8%), and missed our mark on the changes between like reactions (0.28 eV off, or about 100% of their mean size). On those molecules ωB97M-V (7%) and CCSD(T) (5%) met our marks. The highest step of one atom's removal didn't predict the measured activation energies of eight whole etches of Si and SiO₂, and missed our mark. Three of those, all by halogens or their atoms, had a stage for which no path to a stable product was found, and the other five were off by 0.8 eV on average (about 80%). These checks, and any counts of repeated searches, are from calculations in our DFT code, another code. The quickest 26 of 28 steps that were searched afresh in both codes had the same sort of outcome, though in one a search found only a part of the path. Their r²SCAN+rVV10 barriers and other energies differed by a mean 0.018 eV (under 2%), and by at most 0.05 eV but for two reaction energies (0.13 and 0.28 eV), whose searches probably found different products. The other 2 weren't compared. RPBE has no dispersion term, so can put a state that dispersion binds, as it does a large adsorbed molecule, far too high. The methods' agreement is therefore also counted without it. A value “on a cluster” is a hybrid's on the slab, corrected to the named method on a cluster that is cut from it, and so isn't independent of that hybrid's."], "members": [{"member": "to *Si (a back bond)", "note": "Its own record lists a doubt.", "r²SCAN+rVV10": 1.27, "CCSD(T) on a cluster": 1.42, "HSE06-D3(BJ)": 1.27, "rev-vdW-DF2": 1.24, "RPBE": 1.47, "ωB97M-V on a cluster": 1.29}, {"member": "to *SiH (a chain bond)", "r²SCAN+rVV10": 1.82, "CCSD(T) on a cluster": 2.13, "HSE06-D3(BJ)": 1.96, "rev-vdW-DF2": 1.8, "RPBE": 2.21, "ωB97M-V on a cluster": 2.01}], "agreement": {"margin": 0.03, "all methods but CCSD(T) on a cluster and RPBE and ωB97M-V on a cluster": {"on_each_member's_sign": {"agree": 2, "disagree": 0}, "on_each_pair's_order": {"agree": 1, "disagree": 0}}, "all methods": {"on_each_member's_sign": {"agree": 2, "disagree": 0}, "on_each_pair's_order": {"agree": 1, "disagree": 0}}, "HSE06-D3(BJ) against r²SCAN+rVV10": {"on_each_member's_sign": {"agree": 2, "disagree": 0}, "on_each_pair's_order": {"agree": 1, "disagree": 0}, "mean_difference": 0.07, "mean_absolute_difference_as_percent_of_the_mean_size": 4.5, "mean_absolute_difference_in_changes_between_members_as_percent_of_their_mean_size": 25.5}, "rev-vdW-DF2 against r²SCAN+rVV10": {"on_each_member's_sign": {"agree": 2, "disagree": 0}, "on_each_pair's_order": {"agree": 1, "disagree": 0}, "mean_difference": -0.025, "mean_absolute_difference_as_percent_of_the_mean_size": 1.6, "mean_absolute_difference_in_changes_between_members_as_percent_of_their_mean_size": 1.8}, "CCSD(T) on a cluster against r²SCAN+rVV10": {"on_each_member's_sign": {"agree": 2, "disagree": 0}, "on_each_pair's_order": {"agree": 1, "disagree": 0}, "mean_difference": 0.23, "mean_absolute_difference_as_percent_of_the_mean_size": 14.9, "mean_absolute_difference_in_changes_between_members_as_percent_of_their_mean_size": 29.1}, "RPBE against r²SCAN+rVV10": {"on_each_member's_sign": {"agree": 2, "disagree": 0}, "on_each_pair's_order": {"agree": 1, "disagree": 0}, "mean_difference": 0.295, "mean_absolute_difference_as_percent_of_the_mean_size": 19.1, "mean_absolute_difference_in_changes_between_members_as_percent_of_their_mean_size": 34.5}, "ωB97M-V on a cluster against r²SCAN+rVV10": {"on_each_member's_sign": {"agree": 2, "disagree": 0}, "on_each_pair's_order": {"agree": 1, "disagree": 0}, "mean_difference": 0.105, "mean_absolute_difference_as_percent_of_the_mean_size": 6.8, "mean_absolute_difference_in_changes_between_members_as_percent_of_their_mean_size": 30.9}}}, {"quantity": "the saddle's energy from the gas, in eV", "methods_and_checks": ["Plane-wave PAW DFT on slabs in VASP 6.6.1, with no zero-point terms. A learned potential proposed the structures, r²SCAN+rVV10 converged them, and any other method is a single point on those. Where 17 saddles from the same search were set against experiments, mostly for small molecules on silicon and metals, r²SCAN+rVV10's energy from the gas was off by 0.38 eV on average (70% of their mean size), and too low in 16. Against seven measured activation energies of eliminations from silanes, halodisilanes and germanes in the gas, r²SCAN+rVV10 with zero-point terms was off by 0.18 eV on average (8%), and missed our mark on the changes between like reactions (0.28 eV off, or about 100% of their mean size). On those molecules ωB97M-V (7%) and CCSD(T) (5%) met our marks. The highest step of one atom's removal didn't predict the measured activation energies of eight whole etches of Si and SiO₂, and missed our mark. Three of those, all by halogens or their atoms, had a stage for which no path to a stable product was found, and the other five were off by 0.8 eV on average (about 80%). These checks, and any counts of repeated searches, are from calculations in our DFT code, another code. The quickest 26 of 28 steps that were searched afresh in both codes had the same sort of outcome, though in one a search found only a part of the path. Their r²SCAN+rVV10 barriers and other energies differed by a mean 0.018 eV (under 2%), and by at most 0.05 eV but for two reaction energies (0.13 and 0.28 eV), whose searches probably found different products. The other 2 weren't compared. RPBE has no dispersion term, so can put a state that dispersion binds, as it does a large adsorbed molecule, far too high. The methods' agreement is therefore also counted without it. A value “on a cluster” is a hybrid's on the slab, corrected to the named method on a cluster that is cut from it, and so isn't independent of that hybrid's."], "members": [{"member": "to *Si (a back bond)", "note": "Its own record lists a doubt.", "r²SCAN+rVV10": 1.03, "CCSD(T) on a cluster": 1.22, "HSE06-D3(BJ)": 1.06, "rev-vdW-DF2": 1.02, "RPBE": 1.48, "ωB97M-V on a cluster": 1.09}, {"member": "to *SiH (a chain bond)", "r²SCAN+rVV10": 1.59, "CCSD(T) on a cluster": 1.94, "HSE06-D3(BJ)": 1.76, "rev-vdW-DF2": 1.59, "RPBE": 2.21, "ωB97M-V on a cluster": 1.8}], "agreement": {"margin": 0.03, "all methods but CCSD(T) on a cluster and RPBE and ωB97M-V on a cluster": {"on_each_member's_sign": {"agree": 2, "disagree": 0}, "on_each_pair's_order": {"agree": 1, "disagree": 0}}, "all methods": {"on_each_member's_sign": {"agree": 2, "disagree": 0}, "on_each_pair's_order": {"agree": 1, "disagree": 0}}, "HSE06-D3(BJ) against r²SCAN+rVV10": {"on_each_member's_sign": {"agree": 2, "disagree": 0}, "on_each_pair's_order": {"agree": 1, "disagree": 0}, "mean_difference": 0.1, "mean_absolute_difference_as_percent_of_the_mean_size": 7.6, "mean_absolute_difference_in_changes_between_members_as_percent_of_their_mean_size": 25.0}, "rev-vdW-DF2 against r²SCAN+rVV10": {"on_each_member's_sign": {"agree": 2, "disagree": 0}, "on_each_pair's_order": {"agree": 1, "disagree": 0}, "mean_difference": -0.005, "mean_absolute_difference_as_percent_of_the_mean_size": 0.4, "mean_absolute_difference_in_changes_between_members_as_percent_of_their_mean_size": 1.8}, "CCSD(T) on a cluster against r²SCAN+rVV10": {"on_each_member's_sign": {"agree": 2, "disagree": 0}, "on_each_pair's_order": {"agree": 1, "disagree": 0}, "mean_difference": 0.27, "mean_absolute_difference_as_percent_of_the_mean_size": 20.6, "mean_absolute_difference_in_changes_between_members_as_percent_of_their_mean_size": 28.6}, "RPBE against r²SCAN+rVV10": {"on_each_member's_sign": {"agree": 2, "disagree": 0}, "on_each_pair's_order": {"agree": 1, "disagree": 0}, "mean_difference": 0.535, "mean_absolute_difference_as_percent_of_the_mean_size": 40.8, "mean_absolute_difference_in_changes_between_members_as_percent_of_their_mean_size": 30.4}, "ωB97M-V on a cluster against r²SCAN+rVV10": {"on_each_member's_sign": {"agree": 2, "disagree": 0}, "on_each_pair's_order": {"agree": 1, "disagree": 0}, "mean_difference": 0.135, "mean_absolute_difference_as_percent_of_the_mean_size": 10.3, "mean_absolute_difference_in_changes_between_members_as_percent_of_their_mean_size": 26.8}}}, {"quantity": "the adsorption energy, in eV", "methods_and_checks": ["Plane-wave PAW DFT on slabs in VASP 6.6.1, with no zero-point terms. A learned potential proposed the structures, r²SCAN+rVV10 converged them, and any other method is a single point on those. Where 17 saddles from the same search were set against experiments, mostly for small molecules on silicon and metals, r²SCAN+rVV10's energy from the gas was off by 0.38 eV on average (70% of their mean size), and too low in 16. Against seven measured activation energies of eliminations from silanes, halodisilanes and germanes in the gas, r²SCAN+rVV10 with zero-point terms was off by 0.18 eV on average (8%), and missed our mark on the changes between like reactions (0.28 eV off, or about 100% of their mean size). On those molecules ωB97M-V (7%) and CCSD(T) (5%) met our marks. The highest step of one atom's removal didn't predict the measured activation energies of eight whole etches of Si and SiO₂, and missed our mark. Three of those, all by halogens or their atoms, had a stage for which no path to a stable product was found, and the other five were off by 0.8 eV on average (about 80%). These checks, and any counts of repeated searches, are from calculations in our DFT code, another code. The quickest 26 of 28 steps that were searched afresh in both codes had the same sort of outcome, though in one a search found only a part of the path. Their r²SCAN+rVV10 barriers and other energies differed by a mean 0.018 eV (under 2%), and by at most 0.05 eV but for two reaction energies (0.13 and 0.28 eV), whose searches probably found different products. The other 2 weren't compared. RPBE has no dispersion term, so can put a state that dispersion binds, as it does a large adsorbed molecule, far too high. The methods' agreement is therefore also counted without it. A value “on a cluster” is a hybrid's on the slab, corrected to the named method on a cluster that is cut from it, and so isn't independent of that hybrid's."], "members": [{"member": "to *Si (a back bond)", "note": "Its own record lists a doubt.", "r²SCAN+rVV10": -0.24, "CCSD(T) on a cluster": -0.2, "HSE06-D3(BJ)": -0.21, "rev-vdW-DF2": -0.22, "RPBE": 0.0, "ωB97M-V on a cluster": -0.2}, {"member": "to *SiH (a chain bond)", "r²SCAN+rVV10": -0.23, "CCSD(T) on a cluster": -0.19, "HSE06-D3(BJ)": -0.2, "rev-vdW-DF2": -0.21, "RPBE": 0.0, "ωB97M-V on a cluster": -0.21}], "agreement": {"margin": 0.03, "all methods but CCSD(T) on a cluster and RPBE and ωB97M-V on a cluster": {"on_each_member's_sign": {"agree": 2, "disagree": 0}, "on_each_pair's_order": {"agree": 0, "disagree": 0, "too_close_to_tell": 1}}, "all methods": {"on_each_member's_sign": {"agree": 0, "disagree": 0, "too_close_to_tell": 2}, "on_each_pair's_order": {"agree": 0, "disagree": 0, "too_close_to_tell": 1}}, "HSE06-D3(BJ) against r²SCAN+rVV10": {"on_each_member's_sign": {"agree": 2, "disagree": 0}, "on_each_pair's_order": {"agree": 0, "disagree": 0, "too_close_to_tell": 1}, "mean_difference": 0.03, "mean_absolute_difference_as_percent_of_the_mean_size": 12.8, "mean_absolute_difference_in_changes_between_members_as_percent_of_their_mean_size": null}, "rev-vdW-DF2 against r²SCAN+rVV10": {"on_each_member's_sign": {"agree": 2, "disagree": 0}, "on_each_pair's_order": {"agree": 0, "disagree": 0, "too_close_to_tell": 1}, "mean_difference": 0.02, "mean_absolute_difference_as_percent_of_the_mean_size": 8.5, "mean_absolute_difference_in_changes_between_members_as_percent_of_their_mean_size": null}, "CCSD(T) on a cluster against r²SCAN+rVV10": {"on_each_member's_sign": {"agree": 2, "disagree": 0}, "on_each_pair's_order": {"agree": 0, "disagree": 0, "too_close_to_tell": 1}, "mean_difference": 0.04, "mean_absolute_difference_as_percent_of_the_mean_size": 17.0, "mean_absolute_difference_in_changes_between_members_as_percent_of_their_mean_size": null}, "RPBE against r²SCAN+rVV10": {"on_each_member's_sign": {"agree": 0, "disagree": 0, "too_close_to_tell": 2}, "on_each_pair's_order": {"agree": 0, "disagree": 0, "too_close_to_tell": 1}, "mean_difference": 0.235, "mean_absolute_difference_as_percent_of_the_mean_size": 100.0, "mean_absolute_difference_in_changes_between_members_as_percent_of_their_mean_size": null}, "ωB97M-V on a cluster against r²SCAN+rVV10": {"on_each_member's_sign": {"agree": 2, "disagree": 0}, "on_each_pair's_order": {"agree": 0, "disagree": 0, "too_close_to_tell": 1}, "mean_difference": 0.03, "mean_absolute_difference_as_percent_of_the_mean_size": 12.8, "mean_absolute_difference_in_changes_between_members_as_percent_of_their_mean_size": null}}}, {"quantity": "the reaction energy, in eV", "methods_and_checks": ["Plane-wave PAW DFT on slabs in VASP 6.6.1, with no zero-point terms. A learned potential proposed the structures, r²SCAN+rVV10 converged them, and any other method is a single point on those. Where 17 saddles from the same search were set against experiments, mostly for small molecules on silicon and metals, r²SCAN+rVV10's energy from the gas was off by 0.38 eV on average (70% of their mean size), and too low in 16. Against seven measured activation energies of eliminations from silanes, halodisilanes and germanes in the gas, r²SCAN+rVV10 with zero-point terms was off by 0.18 eV on average (8%), and missed our mark on the changes between like reactions (0.28 eV off, or about 100% of their mean size). On those molecules ωB97M-V (7%) and CCSD(T) (5%) met our marks. The highest step of one atom's removal didn't predict the measured activation energies of eight whole etches of Si and SiO₂, and missed our mark. Three of those, all by halogens or their atoms, had a stage for which no path to a stable product was found, and the other five were off by 0.8 eV on average (about 80%). These checks, and any counts of repeated searches, are from calculations in our DFT code, another code. The quickest 26 of 28 steps that were searched afresh in both codes had the same sort of outcome, though in one a search found only a part of the path. Their r²SCAN+rVV10 barriers and other energies differed by a mean 0.018 eV (under 2%), and by at most 0.05 eV but for two reaction energies (0.13 and 0.28 eV), whose searches probably found different products. The other 2 weren't compared. RPBE has no dispersion term, so can put a state that dispersion binds, as it does a large adsorbed molecule, far too high. The methods' agreement is therefore also counted without it. A value “on a cluster” is a hybrid's on the slab, corrected to the named method on a cluster that is cut from it, and so isn't independent of that hybrid's."], "members": [{"member": "to *Si (a back bond)", "note": "Its own record lists a doubt.", "r²SCAN+rVV10": -0.59, "CCSD(T) on a cluster": -0.53, "HSE06-D3(BJ)": -0.4, "rev-vdW-DF2": -0.5, "RPBE": -0.17, "ωB97M-V on a cluster": -0.61}, {"member": "to *SiH (a chain bond)", "r²SCAN+rVV10": -0.04, "CCSD(T) on a cluster": 0.03, "HSE06-D3(BJ)": 0.1, "rev-vdW-DF2": 0.07, "RPBE": 0.69, "ωB97M-V on a cluster": -0.07}], "agreement": {"margin": 0.03, "all methods but CCSD(T) on a cluster and RPBE and ωB97M-V on a cluster": {"on_each_member's_sign": {"agree": 1, "disagree": 1}, "on_each_pair's_order": {"agree": 1, "disagree": 0}}, "all methods": {"on_each_member's_sign": {"agree": 1, "disagree": 1}, "on_each_pair's_order": {"agree": 1, "disagree": 0}}, "HSE06-D3(BJ) against r²SCAN+rVV10": {"on_each_member's_sign": {"agree": 1, "disagree": 1}, "on_each_pair's_order": {"agree": 1, "disagree": 0}, "mean_difference": 0.165, "mean_absolute_difference_as_percent_of_the_mean_size": 52.4, "mean_absolute_difference_in_changes_between_members_as_percent_of_their_mean_size": 9.1}, "rev-vdW-DF2 against r²SCAN+rVV10": {"on_each_member's_sign": {"agree": 1, "disagree": 1}, "on_each_pair's_order": {"agree": 1, "disagree": 0}, "mean_difference": 0.1, "mean_absolute_difference_as_percent_of_the_mean_size": 31.7, "mean_absolute_difference_in_changes_between_members_as_percent_of_their_mean_size": 3.6}, "CCSD(T) on a cluster against r²SCAN+rVV10": {"on_each_member's_sign": {"agree": 1, "disagree": 0, "too_close_to_tell": 1}, "on_each_pair's_order": {"agree": 1, "disagree": 0}, "mean_difference": 0.065, "mean_absolute_difference_as_percent_of_the_mean_size": 20.6, "mean_absolute_difference_in_changes_between_members_as_percent_of_their_mean_size": 1.8}, "RPBE against r²SCAN+rVV10": {"on_each_member's_sign": {"agree": 1, "disagree": 1}, "on_each_pair's_order": {"agree": 1, "disagree": 0}, "mean_difference": 0.575, "mean_absolute_difference_as_percent_of_the_mean_size": 182.5, "mean_absolute_difference_in_changes_between_members_as_percent_of_their_mean_size": 56.4}, "ωB97M-V on a cluster against r²SCAN+rVV10": {"on_each_member's_sign": {"agree": 2, "disagree": 0}, "on_each_pair's_order": {"agree": 1, "disagree": 0}, "mean_difference": -0.025, "mean_absolute_difference_as_percent_of_the_mean_size": 7.9, "mean_absolute_difference_in_changes_between_members_as_percent_of_their_mean_size": 1.8}}}]}